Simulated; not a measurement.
{"formula": "Sr2Ru3B5", "space_group": "C2", "property": "plasma frequency and Fermi velocity", "method": {"name": "r²SCAN", "program": "The DFT code and BoltzTraP2 26.3.1", "known_error": "In our tests on 28 metals, its plasma frequencies missed the measured ones by 13% in the median and were mostly too high, most of all in the magnets Fe and FeSn, at 1.7 and 2.6 times the measured."}, "notes": ["BoltzTraP2 interpolated the bands from 409 irreducible k-points. The sums over the Fermi surface are at 300 K, without spin–orbit coupling. The plasma frequency is Drude's, unscreened. All electrons are taken to have one mean free path λ, which isn't calculated. Correlations that make electrons heavier are left out."], "structure": {"cell": {"a": 10.722, "b": 4.093, "c": 7.937, "beta": 123.76}, "sites": [["Sr", "4c", 0.1655, 0, 0.7704], ["Ru", "2a", 0, 0.227, 0], ["Ru", "4c", 0.1351, 0.4923, 0.4074], ["B", "2b", 0, 0.4982, 0.5], ["B", "4c", 0.0362, 0.7314, 0.1232], ["B", "4c", 0.146, 0.0108, 0.3152]], "relaxed_in": "r²SCAN", "starting_structure": "a calculated one from the Alexandria database"}, "values": {"plasma_frequency_eV": 2.6, "rms_fermi_velocity_1e5_m_per_s": 3.78, "resistivity_times_mean_free_path_1e-16_ohm_m2": 28.6, "lowest_plasma_frequency_eV": 1.83, "highest_plasma_frequency_eV": 3.14, "resistivity_times_mean_free_path_along_best_axis_1e-16_ohm_m2": 19.6, "resistivity_times_mean_free_path_along_worst_axis_1e-16_ohm_m2": 53.4}, "ground_state": {"method": "r²SCAN", "program": "dft", "energy_above_hull_meV_per_atom": 21, "magnetic_order": "none"}, "notes_on_the_results": {"notes": ["The plasma frequency is 3.14 eV along b, 2.65 at 16° from a and 1.83 at 16° from the normal to the ab plane, with a root mean square of 2.60. On their own k-mesh, these sums have 0.26 states per eV and atom at the Fermi level.", "The resistivity times λ is 19.6 × 10⁻¹⁶ Ω m² along b, 28.3 at 15° from a and 53.4 at 15° from the normal to the ab plane, with a harmonic mean of 28.6."]}, "run_times": {"this_property": ["r²SCAN single point with band energies, 3 runs (10 atoms, 300 k-points): from 15 s (bands at 148 k-points) to 23 s (bands at 320 k-points) on 16 vCPUs (AMD EPYC), summing to 56 s.", "BoltzTraP2, band interpolation and Boltzmann transport, 2 runs (10 atoms, 3 bands): 2 s (148 irreducible k-points) and 3 s (409 irreducible k-points) on 4 vCPUs (AMD EPYC).", "Together these used 15 vCPU-minutes."]}}